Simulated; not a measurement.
{"property": "hyperfine couplings of a paramagnetic defect, as ESR and ENDOR would see them", "host": "zinc-blende InP", "formula": "InP", "defect": "Be on a site of In next to O on a site of P", "symbol": "Be_In–O_P", "charge": 1, "spin_S": "1/2", "method": "Every coupling is calculated by DFT, and not measured, in the plane-wave PAW program VASP 6.6.1 (a patched build), with the tensors as in Szász, Hornos, Marsman and Gali (Phys. Rev. B 88, 075202). Each is under its method's name: the screened hybrid HSE06; DD-PBE0, an unscreened hybrid with a share of 1/ε∞ = 0.103 of exact exchange (with ε∞ from r²SCAN in our DFT code); the meta-GGA r²SCAN; or the GGA PBEsol. With less exact exchange a trapped carrier tends to spread further. The cell has 216 sites, on r²SCAN's lattice from our DFT code, with one mean-value k-point, a cutoff of 400 eV and the PAW files Be_sv, In, O and P_GW. The starting structure and the spin came from an earlier search over sites, shapes and spins, in r²SCAN and HSE06 in our DFT code. HSE06 relaxed it at that spin, aiming at forces under 0.05 eV/Å. Each method was then made self-consistent at that one structure and spin, from HSE06's orbitals. To show the one k-point's error, which is probably smaller in the hybrids, PBEsol was also run on a 2×2×2 Monkhorst–Pack mesh. The contact term includes VASP's perturbative term for the core's polarisation at O, which VASP finds with a GGA's potential in every method. It leaves out the frozen core's polarisation at In and P. No quadrupole coupling is given for In, as the field gradient there depends too much on the PAW file or on spin–orbit coupling. The calculation is scalar-relativistic, with no spin–orbit coupling, and so has no g shift and no orbital term. It has no vibrations either. Nuclear spins, moments and abundances are from EasySpin's table, after Stone (IAEA INDC(NDS)-0658 and 0650).", "lab_check": "For nuclei other than transition-metal guests' own, the method passed its check against 73 measured couplings of 45 centres: HSE06's median error in a coupling's size was 7%, with 65 within 30%. DD-PBE0's was 7%, r²SCAN's 10% and PBEsol's 19%. HSE06's median error in 16 measured quadrupole couplings' sizes was 8%, and 58 of 71 centres had the point group of their source's model. Signs weren't checked, and many of the measured values were read from abstracts or from others' tables. Another 8 measured centres have no finished calculation.", "known_error": "In tests in HSE06 on a few centres, the largest coupling of the atom with the most spin changed by up to 7% in a cell twice as large (5 centres, in SiC, AlN, Si₃N₄ and HfO₂), by up to 3% with a higher cutoff and finer grids (9 centres), and by under 1% when relaxed further (10). In the first two of those tests, weaker couplings changed by up to 11% and 6%. All of those were at the Γ point. For five more centres in smaller cells of InGaZnO₄, In₂O₃ and ZnO, three of them at a mean-value point, the higher cutoff and finer grids changed none by over 4%. In narrower gaps the spin reaches further, and the errors are larger: for Se⁺ in Si, in PBEsol, 512 sites on a mesh changed the nearest Si's coupling by about 20%, and a weaker one by over a factor of two. Each PAW file was tested on a few small radicals or free ions, against all-electron X2C in PySCF in the same functional, with the coupling's operator by our own code. Each isotope below has VASP's error in a for the worst test with s-like spin, and for the worst with pure p or d spin, whose a comes from polarisation alone, where there was such a test. Those errors are percentages of the all-electron HSE06 value, and a positive one lies on the side away from zero. With p or d spin, much of r²SCAN's and PBEsol's difference from HSE06 in a is this error in the core's treatment, so b and the atoms' spins compare the functionals more fairly. The field gradients weren't tested in that way. Quadrupole couplings of B, Zn, Ga, Ge and In may be somewhat off. Searching 61 defects again, with three times the random moves, found a lower state at 7 of their 183 stable charges (4%).", "definitions": "Couplings are for H = S·A·I, with the state's whole spin S, and include the sign of the isotope's magnetic moment. The isotropic part a is the contact term. The axial part b is half of the dipolar principal value of largest size, so an axial tensor has a + 2b along its axis and a − b across it. At g = 2, 28.0 MHz splits a line by 1 mT. Vzz is the electric field gradient's principal value of largest size, and η is |Vxx − Vyy|/|Vzz|. In the methods other than HSE06, b and Vzz are from the principal values whose axes lie nearest to HSE06's. An atom's spin is the net spin, in electrons, of all the space that is nearer to it than to any other atom, so a vacancy's is shared among its neighbours. The parts by angular momentum are those within its PAW sphere, which misses much of a diffuse orbital and can take in some of a neighbour's. Places are in Å from the defect's middle. They and the axes are in the Cartesian frame of the primitive cell below. A small v is a vacancy.", "notes": ["In the search this charge was never the lowest, at any Fermi level in the gap, so it would be seen only out of equilibrium, as after light or irradiation.", "The quadrupole coupling of Be may be somewhat too large, through its PAW file.", "In r²SCAN the a of Be is a little rough. "], "structure_in_HSE06": {"in_words": "One O lies between the sites, with 1 Be at 1.49 Å and 1 P at 1.60 Å. One Be lies 0.52 Å from a 4-fold site of In, with 1 O at 1.49 Å and 2 P at 2.15 to 2.16 Å. A 4-fold site of P is empty, 2.87 Å from the O and 2.99 Å from the Be. Those two atoms are 1.49 Å apart.", "atoms_as_element_x_y_z_spin": ["O 0.80 -0.26 -0.79 0.02", "Be 0.40 1.12 -0.40 0.02", "P 1.80 -0.98 -1.80 0.00", "P -1.08 2.10 -1.62 0.00", "P 1.62 2.10 1.08 0.00", "In -2.69 0.60 2.65 0.35", "In -2.84 -2.45 -0.40 0.15", "In 0.48 -2.53 2.88 0.09", "In 3.33 -2.37 -0.31 0.00", "In 0.30 -2.38 -3.32 0.00", "In 3.24 0.64 -3.24 0.00"]}, "spin_on_all_atoms_by_element": {"HSE06": {"Be": 0.02, "In": 0.66, "O": 0.02, "P": 0.31}, "DD-PBE0": {"Be": 0.02, "In": 0.64, "O": 0.02, "P": 0.33}, "r²SCAN": {"Be": 0.02, "In": 0.63, "O": 0.02, "P": 0.34}, "PBEsol": {"Be": 0.02, "In": 0.61, "O": 0.02, "P": 0.35}, "PBEsol on the mesh": {"Be": 0.02, "In": 0.62, "O": 0.02, "P": 0.34}}, "isotopes": {"¹⁷O": {"I": "5/2", "γ/2π_MHz/T": -5.774, "Q_barn": -0.0256, "natural_abundance_percent": 0.038, "tests_on_radicals": {"with s-like spin": {"all_electron_a_in_HSE06_MHz": -275, "VASP's_error_percent": {"HSE06": 3, "r²SCAN": 15, "PBEsol": 6}}, "with pure p spin": {"all_electron_a_in_HSE06_MHz": -58.8, "VASP's_error_percent": {"HSE06": 5, "r²SCAN": 69, "PBEsol": 19}}, "VASP's_error_in_b_in_HSE06_percent": 2}}, "⁹Be": {"I": "3/2", "γ/2π_MHz/T": -5.983, "Q_barn": 0.0529, "natural_abundance_percent": 100.0, "tests_on_radicals": {"with s-like spin": {"all_electron_a_in_HSE06_MHz": -180, "VASP's_error_percent": {"HSE06": 0, "r²SCAN": -8, "PBEsol": 1}}, "VASP's_error_in_b_in_HSE06_percent": -4}}, "¹¹⁵In": {"I": "9/2", "γ/2π_MHz/T": 9.386, "Q_barn": 0.77, "natural_abundance_percent": 95.71, "tests_on_radicals": {"with s-like spin": {"all_electron_a_in_HSE06_MHz": 3007, "VASP's_error_percent": {"HSE06": -1, "r²SCAN": 1, "PBEsol": 4}}, "with pure p spin": {"all_electron_a_in_HSE06_MHz": -489, "VASP's_error_percent": {"HSE06": 8, "r²SCAN": 53, "PBEsol": 2}}, "VASP's_error_in_b_in_HSE06_percent": 2}}, "³¹P": {"I": "1/2", "γ/2π_MHz/T": 17.251, "natural_abundance_percent": 100.0, "tests_on_radicals": {"with s-like spin": {"all_electron_a_in_HSE06_MHz": 1159, "VASP's_error_percent": {"HSE06": 2, "r²SCAN": -4, "PBEsol": 3}}, "with pure p spin": {"all_electron_a_in_HSE06_MHz": 131, "VASP's_error_percent": {"HSE06": 14, "r²SCAN": -21, "PBEsol": 31}}, "VASP's_error_in_b_in_HSE06_percent": -1}}}, "about_the_shells": "No symmetry was imposed on the runs. The approximate point group has those of the crystal's operations that keep the nearby atoms within 0.07 Å (0.2 Å in a flexible network, if its bonds match), and the main spins and their couplings within 15%, in HSE06 or on a mesh if one was run. Spins and tensors are averaged over it, since the supercell and its k-point often have less symmetry than the defect. Where they split like nuclei by more than that, the group found is too low. A shell is the nuclei of one element that lie about as far from the defect's middle and whose principal values match within about 5% of the largest, by symmetry or by chance. Its values are their mean, and its place, neighbours and axis are those of one of them. Only the defect's own atoms, those with the most spin and the most strongly coupled are given, and none that lies nearly as close to the defect's image in the next cell. The values are for one frozen structure, whose spin can be gathered on fewer atoms than ESR finds. A real centre that hops or tunnels between like distortions shows their average, and one on another of the host's sites may differ.", "approximate_point_group": "C1", "shells": [{"nucleus": "¹⁷O", "count": 1, "role": "the defect's own", "place_Å": "0.80 -0.26 -0.79", "from_the_nearest_atom_with_the_most_spin_Å": 4.98, "neighbours": "1 Be at 1.49 Å and 1 P at 1.60 Å", "spin_on_each_atom": {"HSE06": 0.016, "DD-PBE0": 0.016, "r²SCAN": 0.016, "PBEsol": 0.017, "PBEsol on the mesh": 0.016}, "spin_in_its_sphere_in_HSE06": {"s": 0.001, "p": 0.005}, "isotropic_a_MHz": {"HSE06": -4.17, "DD-PBE0": -4.15, "r²SCAN": -4.96, "PBEsol": -4.15, "PBEsol on the mesh": -4.36}, "core's_part_of_a_in_HSE06_MHz": 0.75, "axial_b_MHz": {"HSE06": -0.97, "DD-PBE0": -1.06, "r²SCAN": -1.18, "PBEsol": -1.15, "PBEsol on the mesh": -0.9}, "principal_values_in_HSE06_MHz": [-6.11, -3.21, -3.18], "axis_of_b_in_HSE06": "0.53 0.65 -0.55", "quadrupole_coupling_eQVzz/h_MHz": {"HSE06": -7.26, "DD-PBE0": -7.07, "r²SCAN": -7.08, "PBEsol": -6.75, "PBEsol on the mesh": -6.75}, "η_in_HSE06": 0.35}, {"nucleus": "⁹Be", "count": 1, "role": "the defect's own", "place_Å": "0.40 1.12 -0.40", "from_the_nearest_atom_with_the_most_spin_Å": 4.37, "neighbours": "1 O at 1.49 Å and 2 P at 2.15 to 2.16 Å", "spin_on_each_atom": {"HSE06": 0.017, "DD-PBE0": 0.017, "r²SCAN": 0.016, "PBEsol": 0.018, "PBEsol on the mesh": 0.018}, "spin_in_its_sphere_in_HSE06": {"p": 0.001}, "isotropic_a_MHz": {"HSE06": -0.04, "DD-PBE0": -0.07, "r²SCAN": -0.05, "PBEsol": -0.09, "PBEsol on the mesh": -0.17}, "axial_b_MHz": {"HSE06": -0.14, "DD-PBE0": -0.13, "r²SCAN": -0.13, "PBEsol": -0.13, "PBEsol on the mesh": -0.13}, "principal_values_in_HSE06_MHz": [-0.32, 0.12, 0.07], "axis_of_b_in_HSE06": "0.57 0.59 -0.57", "quadrupole_coupling_eQVzz/h_MHz": {"HSE06": 1.94, "DD-PBE0": 1.91, "r²SCAN": 1.86, "PBEsol": 1.86, "PBEsol on the mesh": 1.87}, "η_in_HSE06": 0.41}, {"nucleus": "¹¹⁵In", "count": 1, "role": "the one with the most spin in HSE06", "place_Å": "-2.69 0.60 2.65", "neighbours": "3 P at 2.55 to 2.56 Å", "spin_on_each_atom": {"HSE06": 0.353, "DD-PBE0": 0.324, "r²SCAN": 0.335, "PBEsol": 0.295, "PBEsol on the mesh": 0.294}, "spin_in_its_sphere_in_HSE06": {"s": 0.05, "p": 0.165, "d": 0.004}, "isotropic_a_MHz": {"HSE06": 1139, "DD-PBE0": 1021, "r²SCAN": 1067, "PBEsol": 906, "PBEsol on the mesh": 900}, "axial_b_MHz": {"HSE06": 95.1, "DD-PBE0": 89.6, "r²SCAN": 95.2, "PBEsol": 81.7, "PBEsol on the mesh": 81.5}, "principal_values_in_HSE06_MHz": [1329, 1045, 1042], "axis_of_b_in_HSE06": "-0.57 0.60 0.56"}, {"nucleus": "¹¹⁵In", "count": 1, "place_Å": "-2.84 -2.45 -0.40", "from_the_nearest_atom_with_the_most_spin_Å": 4.31, "neighbours": "3 P at 2.51 to 2.53 Å", "spin_on_each_atom": {"HSE06": 0.147, "DD-PBE0": 0.145, "r²SCAN": 0.144, "PBEsol": 0.144, "PBEsol on the mesh": 0.14}, "spin_in_its_sphere_in_HSE06": {"s": 0.008, "p": 0.065, "d": 0.004}, "isotropic_a_MHz": {"HSE06": 136, "DD-PBE0": 143, "r²SCAN": 136, "PBEsol": 154, "PBEsol on the mesh": 135}, "axial_b_MHz": {"HSE06": 37.3, "DD-PBE0": 39.0, "r²SCAN": 39.4, "PBEsol": 39.7, "PBEsol on the mesh": 38.3}, "principal_values_in_HSE06_MHz": [210, 99.3, 97.4], "axis_of_b_in_HSE06": "0.59 0.55 0.59"}, {"nucleus": "³¹P", "count": 1, "place_Å": "-4.15 -0.87 4.14", "from_the_nearest_atom_with_the_most_spin_Å": 2.55, "neighbours": "4 In at 2.55 to 2.57 Å", "spin_on_each_atom": {"HSE06": 0.057, "DD-PBE0": 0.057, "r²SCAN": 0.058, "PBEsol": 0.054, "PBEsol on the mesh": 0.054}, "spin_in_its_sphere_in_HSE06": {"s": 0.003, "p": 0.027, "d": 0.001}, "isotropic_a_MHz": {"HSE06": 61.9, "DD-PBE0": 51.6, "r²SCAN": 66.0, "PBEsol": 44.5, "PBEsol on the mesh": 43.5}, "axial_b_MHz": {"HSE06": 18.2, "DD-PBE0": 18.3, "r²SCAN": 18.8, "PBEsol": 17.2, "PBEsol on the mesh": 17.1}, "principal_values_in_HSE06_MHz": [98.3, 44.7, 42.6], "axis_of_b_in_HSE06": "-0.66 -0.33 0.68"}, {"nucleus": "¹¹⁵In", "count": 1, "place_Å": "-2.67 3.57 5.60", "from_the_nearest_atom_with_the_most_spin_Å": 4.19, "neighbours": "4 P at 2.55 to 2.58 Å", "spin_on_each_atom": {"HSE06": 0.011, "DD-PBE0": 0.011, "r²SCAN": 0.011, "PBEsol": 0.011, "PBEsol on the mesh": 0.01}, "spin_in_its_sphere_in_HSE06": {"s": 0.003, "p": 0.007, "d": 0.002}, "isotropic_a_MHz": {"HSE06": 75.1, "DD-PBE0": 73.4, "r²SCAN": 71.9, "PBEsol": 73.8, "PBEsol on the mesh": 63.2}, "axial_b_MHz": {"HSE06": 4.92, "DD-PBE0": 4.86, "r²SCAN": 5.11, "PBEsol": 4.64, "PBEsol on the mesh": 4.51}, "principal_values_in_HSE06_MHz": [85.0, 70.9, 69.6], "axis_of_b_in_HSE06": "0.78 -0.46 -0.42"}, {"nucleus": "¹¹⁵In", "count": 1, "place_Å": "-5.63 0.63 5.63", "from_the_nearest_atom_with_the_most_spin_Å": 4.18, "neighbours": "4 P at 2.55 to 2.57 Å", "spin_on_each_atom": {"HSE06": 0.013, "DD-PBE0": 0.012, "r²SCAN": 0.012, "PBEsol": 0.012, "PBEsol on the mesh": 0.012}, "spin_in_its_sphere_in_HSE06": {"s": 0.003, "p": 0.008, "d": 0.003}, "isotropic_a_MHz": {"HSE06": 71.4, "DD-PBE0": 67.8, "r²SCAN": 65.1, "PBEsol": 65.8, "PBEsol on the mesh": 65.7}, "axial_b_MHz": {"HSE06": 5.92, "DD-PBE0": 5.75, "r²SCAN": 5.96, "PBEsol": 5.33, "PBEsol on the mesh": 5.32}, "principal_values_in_HSE06_MHz": [83.2, 66.2, 64.7], "axis_of_b_in_HSE06": "-0.49 0.76 0.44"}, {"nucleus": "³¹P", "count": 1, "place_Å": "-4.12 2.11 1.17", "from_the_nearest_atom_with_the_most_spin_Å": 2.55, "neighbours": "4 In at 2.55 to 2.58 Å", "spin_on_each_atom": {"HSE06": 0.045, "DD-PBE0": 0.046, "r²SCAN": 0.047, "PBEsol": 0.044, "PBEsol on the mesh": 0.042}, "spin_in_its_sphere_in_HSE06": {"s": 0.002, "p": 0.021, "d": 0.001}, "isotropic_a_MHz": {"HSE06": 43.6, "DD-PBE0": 35.7, "r²SCAN": 48.1, "PBEsol": 30.4, "PBEsol on the mesh": 33.4}, "axial_b_MHz": {"HSE06": 14.7, "DD-PBE0": 15.0, "r²SCAN": 15.3, "PBEsol": 14.3, "PBEsol on the mesh": 13.1}, "principal_values_in_HSE06_MHz": [72.9, 29.8, 27.9], "axis_of_b_in_HSE06": "0.69 -0.67 0.28"}], "agreement_between_methods": {"about": "Each is against HSE06. The overlap is 1 − Σ|s − s′|/Σ(|s| + |s′|) over all atoms, and is 1 where their spins are the same. The counts and the mean are over the shells above that have a principal value of 5 MHz or more in HSE06, and the mean is of the changes' sizes, in the principal value whose axis lies nearest to that of HSE06's largest.", "DD-PBE0": {"overlap_of_the_atoms'_spins": 0.97, "shells_with_the_same_sign_of_a": "7 of 7", "same_strongest_shell": true, "mean_change_in_the_largest_principal_value_percent": 6}, "r²SCAN": {"overlap_of_the_atoms'_spins": 0.97, "shells_with_the_same_sign_of_a": "7 of 7", "same_strongest_shell": true, "mean_change_in_the_largest_principal_value_percent": 7}, "PBEsol": {"overlap_of_the_atoms'_spins": 0.93, "shells_with_the_same_sign_of_a": "7 of 7", "same_strongest_shell": true, "mean_change_in_the_largest_principal_value_percent": 12}}, "host_crystal": {"space_group": "F-43m", "primitive_cell_Å": ["2.9534 -2.9534 0.0000", "-2.9534 0.0000 -2.9533", "2.9534 2.9534 0.0000"], "supercell_matrix": [[-3, -6, -3], [-3, 0, 3], [-3, 0, -3]], "nearest_image_Å": 17.7}, "run_times": ["a rough start in PBEsol or PBEsol+U, an HSE06 relaxation, and the couplings in HSE06 and then in the three other methods, and in PBEsol on a mesh, in VASP (216 atoms): 59,062 s on 32 vCPUs (Intel Xeon)."]}